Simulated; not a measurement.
{"formula": "TlGeF3", "space_group": "P2_1/m", "property": "orbital make-up of the electronic states", "method": {"name": "r²SCAN+rVV10, with Löwdin's projections of the states", "program": "our DFT code", "known_error": "In our tests on 61 crystals, our DFT code and VASP agreed within 0.05 eV on a centre and 1 point on a share nine times in ten, but another choice of orbitals often changes a share by 10 to 60% of itself, and typically moves a centre by 0.1 eV, or by 0.3 for an early metal's d and 0.7 for a metal's p."}, "notes": ["Our DFT code projects the states on free atoms' orbitals, made orthogonal by Löwdin's method, and our own script averages over energy, so counts and shares are approximate.", "A shell's centre is the mean energy of the middle 80% of its filled states, over all its element's atoms, and its marks are the means around their 10% and 90% points. Its count includes its share of the bonds, so a formally empty shell has one too.", "What a shell has below the lowest energy that is counted, as in the 2s bands of N, O and F, is left out, so its count can be short.", "Energies are from the valence-band top, and states are counted down to −12 eV, or −17 for Tl 6s and Ge 4s. A shell may have gaps between its marks, so its centre is a mean and needn't be a level. Weight in a distant band can pull a mark far out, and the centre too.", "The shares of the highest filled and the lowest empty state are means over any states that are degenerate with them. Those within 0.3 eV can differ, since a flatter band nearby can outweigh that state.", "The rest of the states lies in shells that aren't named, such as most elements' outer s, or in no orbital, as between the atoms.", "These states are calculated without spin–orbit coupling, which would split Tl 6p.", "The remaining notes are on the crystal's structure and ground state.", "Without spin–orbit coupling, the gap in r²SCAN+rVV10 of a halide of Tl or Pb is typically about 10% too narrow."], "structure": {"cell": {"a": 4.748, "b": 5.782, "c": 7.025, "beta": 105.87}, "sites": [["Tl", "2e", 0.1557, 0.25, 0.2983], ["Ge", "2e", 0.4365, 0.25, 0.8537], ["F", "2e", 0.8064, 0.25, 0.8188], ["F", "4f", 0.3163, 0.0258, 0.6623]], "relaxed_in": "r²SCAN+rVV10", "starting_structure": "a calculated one from the Alexandria database"}, "values": {"filled_shells": {"Tl 6s": {"electrons_per_atom": 1.9, "centre_eV": -2.8, "lower_mark_eV": -5.6, "upper_mark_eV": -1.0}, "Tl 6p": {"electrons_per_atom": 0.5, "centre_eV": -3.77, "lower_mark_eV": -5.7, "upper_mark_eV": -1.1}, "Ge 4s": {"electrons_per_atom": 1.5, "centre_eV": -4.53, "lower_mark_eV": -8.3, "upper_mark_eV": -0.5}, "Ge 4p": {"electrons_per_atom": 1.1, "centre_eV": -3.68, "lower_mark_eV": -5.6, "upper_mark_eV": -0.6}, "F 2p": {"electrons_per_atom": 5.6, "centre_eV": -4.34, "lower_mark_eV": -6.4, "upper_mark_eV": -2.8}}, "shares_within_0.3_eV_of_the_valence_band_top_percent": {"Ge 4s": 45, "F 2p": 26, "Ge 4p": 22, "Tl 6s": 3, "Tl 6p": 2, "the rest": 1}, "shares_within_0.3_eV_of_the_conduction_band_bottom_percent": {"Ge 4p": 58, "Tl 6p": 20, "F 2p": 12, "Tl 6s": 1, "Ge 4s": 1, "the rest": 9}, "shares_of_the_highest_filled_state_percent": {"Ge 4s": 47, "F 2p": 25, "Ge 4p": 23, "Tl 6s": 3, "the rest": 1}, "shares_of_the_lowest_empty_state_percent": {"Ge 4p": 60, "Tl 6p": 16, "F 2p": 15, "the rest": 10}}, "ground_state": {"method": "r²SCAN+rVV10", "program": "our DFT code", "energy_above_hull_meV_per_atom": 75, "magnetic_order": "none"}, "run_times": {"this_property": ["Our DFT code, r²SCAN+rVV10 single point with density of states (10 atoms, 120 k-points, 960-point k-mesh for the density of states): 26 s on 16 vCPUs (Intel Xeon)."]}}